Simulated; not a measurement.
{"formula": "Ca2AlSi", "space_group": "P2_1/m", "property": "electric field gradients and quadrupole couplings", "method": {"name": "r²SCAN", "program": "dft", "known_error": "In our tests on 74 crystals, 83 quadrupole couplings of various elements lay typically 10% from the measured ones, and within 25% four times in five, though small ones can be far off."}, "notes": ["The gradients are for atoms at rest. Vzz is the tensor's principal value of largest size. A coupling is the size of eQVzz/h, for the isotope's tabulated quadrupole moment Q (Stone, IAEA, INDC(NDS)-0833, 2021). A site's number counts its element's sites in the structure's order."], "caution": "Some of these results are doubtful; see the notes after them.", "values": {"sites": {"Ca1": {"Vzz_1e21_V_per_m2": 0.71, "asymmetry": 0.39, "isotope": "43Ca", "quadrupole_coupling_size_MHz": 0.698, "highest_NQR_line_MHz": 0.147}, "Ca2": {"Vzz_1e21_V_per_m2": 0.83, "asymmetry": 0.75, "isotope": "43Ca", "quadrupole_coupling_size_MHz": 0.823, "highest_NQR_line_MHz": 0.166}, "Al": {"Vzz_1e21_V_per_m2": -0.69, "asymmetry": 0.51, "Vzz_axis": "at 55° to its shortest bond (to Si)", "isotope": "27Al", "quadrupole_coupling_size_MHz": 2.44, "highest_NQR_line_MHz": 0.701}, "Si": {"Vzz_1e21_V_per_m2": 0.75, "asymmetry": 0.22}}}, "structure": {"cell": {"a": 6.028, "b": 4.122, "c": 8.786, "beta": 106.98}, "sites": [["Ca", "2e", 0.2007, 0.25, 0.423], ["Ca", "2e", 0.7202, 0.25, 0.9345], ["Al", "2e", 0.6465, 0.25, 0.2816], ["Si", "2e", 0.1552, 0.25, 0.7842]], "relaxed_in": "r²SCAN", "starting_structure": "a calculated one from the Alexandria database"}, "ground_state": {"method": "r²SCAN", "program": "dft", "energy_above_hull_meV_per_atom": 35, "magnetic_order": "none"}, "notes_on_the_results": {"notes": ["By Löwdin's projections, Al's p orbital along the axis of Vzz holds 0.92 electrons, and the two across it 0.82 each on average. These counts move charge from anions to cations, so they compare only between sites with like neighbours, and to about 0.03 electron. In our tests an imbalance of under 0.2 electron followed the gradient poorly.", "At Ca1, Ca2 and Si, a coarser mesh of k-points may change the gradient by up to a quarter, or by 0.04 × 10²¹ V/m² where it is small.", "The remaining notes are on the crystal's structure and ground state.", "Another structure of this formula, one built by analogy with a form of Ca₂GaSi, in space group Amm2, lies 14 meV per atom below the crystal."]}, "run_times": {"this_property": ["r²SCAN single point with electric field gradients, 2 runs (8 atoms): 19 s (864 k-points) and 26 s (1,936 k-points) on 16 vCPUs (Intel Xeon).", "r²SCAN single point (8 atoms, 420 k-points): 11 s on 16 vCPUs (Intel Xeon).", "Together these used 15 vCPU-minutes."]}}